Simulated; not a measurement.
{"formula": "Y2FeNi9", "space_group": "Cmmm", "property": "Bader charges", "method": {"name": "r²SCAN, with Bader's analysis of the density", "program": "our DFT code", "known_error": "In our tests on over 100 crystals, our DFT code's and VASP's mean charges of an element differed by 0.01 e in the median, and by about 0.3 e at most, in perchlorates, where our DFT code's match a calculation with all the electrons."}, "notes": ["Sites are numbered by element in the order of the structure's list, and are given only where an element's atoms differ by 0.05 e or more.", "A Bader charge is not an oxidation state: in a salt it's usually smaller, and in an alloy it also counts how the atoms share the space.", "Our own script averages the atoms' charges, and gives any maximum of the density on a bond between two like atoms of a non-metal or metalloid to those atoms.", "Electrons between the atoms, as in an electride, count as an atom's unless the density has a maximum there.", "The remaining notes are on the crystal's structure and ground state.", "r²SCAN puts the magnetic metals Cr, Fe and Co too low in energy beside many of their compounds, so one that has been made can seem unstable, most of all where that element is among its competing phases.", "r²SCAN can give a metal moments that are too large, or that the real one lacks, and can choose the wrong order."], "structure": {"cell": {"a": 4.914, "b": 8.332, "c": 7.872}, "sites": [["Y", "4k", 0, 0, 0.2563], ["Fe", "2b", 0.5, 0, 0], ["Ni", "2c", 0.5, 0, 0.5], ["Ni", "4e", 0.25, 0.25, 0], ["Ni", "4f", 0.25, 0.25, 0.5], ["Ni", "8n", 0, 0.3351, 0.2501]], "relaxed_in": "r²SCAN", "starting_structure": "a guess, made by putting other elements into another crystal's structure, and relaxing or resizing it with learned potentials"}, "values": {"mean_charges_e": {"Y": 1.73, "Fe": 0.16, "Ni": -0.4}, "charges_of_unlike_sites_e": {"Ni1": -0.33, "Ni2": -0.42, "Ni3": -0.38, "Ni4": -0.42}, "mean_basin_volumes_Å3": {"Y": 14.1, "Fe": 12.9, "Ni": 13.3}}, "ground_state": {"method": "r²SCAN", "program": "our DFT code", "energy_above_hull_meV_per_atom": 4, "magnetic_order": "ferromagnetic"}, "run_times": {"this_property": ["Our DFT code, r²SCAN single point with Bader charges (12 atoms, 600 k-points, spin-polarised): 56 s on 16 vCPUs (AMD EPYC)."]}}